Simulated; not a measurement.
{"title": "The residual resistivity of MoSi2 (C11b) with B on sites of Si, 12.2 for each 100 of all its sites, which is 18% of its Si sites", "composition, at.%": {"Mo": 33.3, "Si": 54.5, "B": 12.2}, "the perfect crystal": "MoSi2 (C11b), I4/mmm (139)", "series": ["The residual resistivity of MoSi2 (C11b) with B on sites of Si", "The residual resistivity of MoSi2 (C11b) with defects, about 12 for each 100 of all the crystal's sites", "The residual resistivity of silicides with B on sites of Si, about 12 for each 100 of all the crystal's sites"], "method": "The Kubo–Greenwood formula, summed by our own script on the levels and velocities of plane-wave PAW DFT in VASP 6.6.1, in r²SCAN, PBEsol and LDA, all on structures that PBEsol relaxed at 520 eV on 2×2×2 k-points. Each method has one self-consistent run on each cell, on 8 other inequivalent k-points, at 400 eV, with a Gaussian smearing of 0.1 eV and the PBE PAW datasets B, Si and Mo. The runs have no spin, and no moments were tried. A periodic cell conducts perfectly by itself, so each one's conductivity, as a mean over directions, was summed with an added scattering rate η of 0.1 to 0.5 eV (a Lorentzian's half width), and fitted to 1/(ρ + aη) + cη. The result is the cells' mean ρ, and the extrapolation is our own. The atoms are at rest, so it leaves out phonons, as well as grain boundaries, surfaces, spin–orbit coupling and localisation beyond the cell.", "structures found by": "Three supercells of different shapes each had 63 Mo and 126 Si sites. In each, 23 random Si atoms were replaced by B. Each cell was shaken and relaxed on the learned potential PET-MAD, and PBEsol then relaxed its atoms and its cell. The disorder is frozen in, and wasn't annealed. We didn't calculate whether the crystal would hold so much, or would hold it in this form, so a real film may instead have other defects, clusters or a second phase.", "our tests": "We compared about 680 of our results with about 3 defects for each 100 sites, in PBEsol, with the dilute limit by another method and program, which they needn't match exactly. In hosts with ample carriers, about 530 defects with no spin gave a median of 0.99 times that limit, with four fifths between 0.78 and 1.22 times, and all between 0.3 and 2.5. Another 70 weak scatterers, whose limit is under 5 µΩ·cm, gave 0.8 to 2.3 times, and 34 that were run with spin 0.2 to 1.9. In semimetals and other hosts with few carriers, 46 gave 0.1 to 3.3 times. That leaves out the cases that we call unresolved and ten whose guests lay in another place, and no larger amount was compared. The functionals share these errors, so their spread is no bound on them.", "lab check": "This method narrowly passed its lab check on crystals. r²SCAN (or PBEsol, for three with moments) was off by a factor of 1.32 on average, where our limit for passing is 1.35, against the measured residual resistivities of 21 crystals with 2 to 26% of vacancies or solutes. It gave 0.6 to 1.3 times the measured value, but 3.5 times for one nitride whose perfect crystal is unstable. It put in the right order all ten pairs that differ only in amount, and whose measured values differ by over 20%. None had interstitials or exchanged atoms, and none was of NiAl, TiN, Ru, Mo, Rh or Ir.", "doubts": ["Some of these results are doubtful; see the notes after them."], "results": {"r²SCAN": {"the residual resistivity, in µΩ·cm": 76.9, "the same from each cell alone, µΩ·cm": [66.9, 86.0, 78.0], "the same from η of 0.2 to 0.6 eV, µΩ·cm": 85.9, "the same for the perfect crystal, which should give zero, µΩ·cm": 3.7, "states at the Fermi level, per eV and atom": 0.31, "the perfect crystal's states there": 0.068}, "PBEsol": {"the residual resistivity, in µΩ·cm": 70.9, "the same from each cell alone, µΩ·cm": [62.2, 78.2, 72.3], "the same from η of 0.2 to 0.6 eV, µΩ·cm": 80.5, "the same for the perfect crystal, which should give zero, µΩ·cm": 3.2, "states at the Fermi level, per eV and atom": 0.33, "the perfect crystal's states there": 0.081}, "LDA": {"the residual resistivity, in µΩ·cm": 69.9, "the same from each cell alone, µΩ·cm": [61.4, 77.0, 71.5], "the same from η of 0.2 to 0.6 eV, µΩ·cm": 79.5, "the same for the perfect crystal, which should give zero, µΩ·cm": 3.1, "states at the Fermi level, per eV and atom": 0.33, "the perfect crystal's states there": 0.082}}, "the methods' range, as % of their mean": 10, "the resistivity over the number of defects for each 100 of all the sites, µΩ·cm": {"r²SCAN": 6.3, "PBEsol": 5.8, "LDA": 5.7}, "the relaxed cells, in PBEsol": {"density, g/cm³": 6.39, "the perfect crystal's density, g/cm³": 6.35, "swelling over the perfect crystal with as many sites, % by volume (unsure by 0.5 points or more)": -4.8, "the largest principal strain of any cell against the perfect crystal, at equal volumes, % (unsure by up to 2 points)": 1.4, "rms move of the atoms from their sites, Å": 0.11, "shortest and typical distance from an atom of the first element to the nearest of the second, Å": {"B–B": [1.78, 2.8], "B–Mo": [2.17, 2.42], "B–Si": [2.1, 2.44], "Mo–Mo": [2.91, 3.08], "Mo–Si": [2.44, 2.52], "Si–Si": [2.48, 2.56]}}, "the first cell": {"vectors, Å": [[-10.931, 4.677, 3.883], [6.249, 9.356, 7.771], [1.561, 7.804, -11.664]], "atoms, Å": [["B", 1.51, 7.81, -8.98], ["B", -1.56, 10.92, -6.63], ["B", -1.59, 4.73, -1.07], ["B", -1.59, 4.66, 1.08], ["B", 1.51, 4.78, 1.19], ["B", -3.12, 9.33, -2.72], ["B", 1.9, 8.14, 1.51], ["B", 3.19, 12.49, -2.69], ["B", -6.25, 15.59, -5.1], ["B", 0.02, 9.38, 5.02], ["B", 3.36, 15.79, -2.55], ["B", 3.02, 9.22, 2.64], ["B", 4.7, 11.01, 1.13], ["B", -4.73, 17.17, 1.21], ["B", -1.56, 14.06, 1.23], ["B", 0.03, 12.46, 2.69], ["B", 1.46, 14.03, -1.15], ["B", 4.56, 16.92, -1.39], ["B", 0.01, 3.03, -2.83], ["B", -4.66, 14.0, 6.55], ["B", -1.55, 14.0, 6.58], ["B", -4.68, 10.93, -8.94], ["B", -3.11, 18.73, 2.66], ["Si", 1.53, 7.81, -6.55], ["Si", -3.05, 3.15, 2.59], ["Si", -0.01, 6.23, -5.19], ["Si", -0.1, 6.13, -2.55], ["Si", 0.0, 3.25, 2.5], ["Si", 1.56, 10.91, -6.5], ["Si", 1.5, 4.63, -1.28], ["Si", -6.26, 12.46, -5.2], ["Si", -6.25, 12.47, -2.61], ["Si", -6.27, 6.23, 2.61], ["Si", -6.32, 6.29, 5.22], ["Si", -4.61, 7.83, -1.34], ["Si", -4.68, 7.77, 1.3], ["Si", -3.06, 9.41, -5.2], ["Si", -3.06, 12.41, -5.22], ["Si", -3.11, 12.49, -2.6], ["Si", -3.04, 6.16, 2.56], ["Si", -3.11, 6.24, 5.18], ["Si", -1.61, 7.85, -1.32], ["Si", -1.5, 7.78, 1.3], ["Si", -0.08, 9.41, -5.23], ["Si", 0.01, 9.36, -2.59], ["Si", -0.04, 12.43, -5.19], ["Si", 0.1, 12.57, -2.52], ["Si", 0.05, 6.14, 2.5], ["Si", 1.58, 14.03, -6.47], ["Si", 1.52, 7.78, -1.22], ["Si", 3.11, 9.36, -5.18], ["Si", 3.12, 9.37, -2.56], ["Si", 3.13, 12.48, -5.14], ["Si", 2.98, 6.24, 2.51], ["Si", 3.11, 6.25, 5.16], ["Si", -7.84, 10.9, -1.3], ["Si", -7.86, 10.9, 1.3], ["Si", -6.26, 15.6, -2.65], ["Si", -6.27, 9.38, 2.63], ["Si", -6.34, 9.32, 5.22], ["Si", -4.61, 10.85, -1.32], ["Si", -4.68, 10.93, 1.31], ["Si", -3.11, 15.61, -5.18], ["Si", -3.12, 15.61, -2.59], ["Si", -3.1, 9.37, 2.6], ["Si", -3.1, 9.38, 5.18], ["Si", -1.58, 10.87, -1.3], ["Si", -1.48, 10.99, 1.35], ["Si", -1.47, 7.85, 6.48], ["Si", 0.1, 15.53, -2.54], ["Si", 0.05, 9.31, 2.59], ["Si", 1.61, 10.98, -1.3], ["Si", 1.52, 10.97, 1.34], ["Si", 1.53, 7.86, 6.48], ["Si", 3.12, 9.38, 5.13], ["Si", 4.69, 11.07, -1.35], ["Si", 6.22, 15.63, -5.16], ["Si", 6.28, 15.65, -2.51], ["Si", -6.27, 12.5, 2.65], ["Si", -6.23, 12.65, 5.28], ["Si", -4.69, 14.04, -1.28], ["Si", -4.7, 14.06, 1.32], ["Si", -4.7, 17.16, -1.24], ["Si", -4.69, 10.93, 6.47], ["Si", -4.68, 10.92, 9.07], ["Si", -3.07, 12.53, 2.58], ["Si", -3.12, 12.62, 5.25], ["Si", -1.57, 14.05, -1.23], ["Si", -1.54, 17.16, -1.28], ["Si", -1.65, 17.23, 1.33], ["Si", -1.49, 10.87, 6.45], ["Si", -1.48, 10.98, 9.1], ["Si", -0.05, 12.53, 5.17], ["Si", 1.51, 13.97, 1.29], ["Si", 1.62, 17.12, -1.33], ["Si", 1.59, 17.15, 1.27], ["Si", 1.52, 10.86, 6.43], ["Si", 3.15, 18.75, -2.54], ["Si", 3.2, 12.36, 2.5], ["Si", 3.17, 12.49, 5.16], ["Si", 4.61, 13.95, -1.43], ["Si", 4.69, 14.03, 1.23], ["Si", -1.57, 7.79, -6.57], ["Si", 4.77, 11.01, 6.39], ["Si", 0.01, 9.26, -10.3], ["Si", 6.19, 12.35, 2.5], ["Si", -4.68, 14.02, 9.0], ["Si", -3.13, 15.61, 2.54], ["Si", -3.1, 15.47, 5.22], ["Si", -1.57, 20.28, -1.28], ["Si", -7.98, 10.93, -6.4], ["Si", -7.77, 4.63, 1.29], ["Si", -0.07, 15.53, 2.53], ["Si", -0.03, 15.53, 5.18], ["Si", -4.68, 10.92, -6.53], ["Si", -4.67, 4.65, -1.3], ["Si", -4.74, 4.6, 1.34], ["Si", -3.13, 6.21, -5.2], ["Si", -3.04, 6.13, -2.57], ["Si", -9.41, 9.33, -2.67], ["Si", -9.47, 6.31, 2.55], ["Si", -7.84, 14.06, -6.44], ["Si", -7.83, 7.77, -1.31], ["Si", -7.82, 7.78, 1.29], ["Si", -6.24, 9.35, -5.19], ["Si", -6.25, 9.34, -2.61], ["Mo", -0.01, 0.02, 0.0], ["Mo", -3.04, 3.16, -0.03], ["Mo", -1.53, 4.61, -3.93], ["Mo", 0.0, 6.26, -7.84], ["Mo", -0.07, 3.2, 0.01], ["Mo", 1.51, 4.62, -3.88], ["Mo", -6.25, 12.47, -7.79], ["Mo", -6.26, 6.21, -0.02], ["Mo", -4.65, 7.8, -3.88], ["Mo", -3.09, 9.39, -7.8], ["Mo", -3.11, 12.44, -7.78], ["Mo", -3.08, 6.17, 0.01], ["Mo", -1.59, 7.8, -3.88], ["Mo", -0.01, 9.36, -7.79], ["Mo", -0.01, 12.47, -7.72], ["Mo", -0.08, 6.13, 0.0], ["Mo", 1.54, 7.79, -3.88], ["Mo", 3.11, 9.37, -7.82], ["Mo", 1.58, 4.65, 3.85], ["Mo", 3.05, 6.25, 0.04], ["Mo", -7.86, 10.91, -3.92], ["Mo", -7.87, 7.81, 3.92], ["Mo", -6.26, 9.35, 0.0], ["Mo", -4.66, 10.9, -3.87], ["Mo", -4.69, 7.79, 3.89], ["Mo", -3.11, 9.35, 0.02], ["Mo", -1.57, 10.9, -3.85], ["Mo", -1.52, 7.81, 3.91], ["Mo", 0.03, 9.34, 0.02], ["Mo", 1.58, 10.95, -3.86], ["Mo", 1.57, 7.84, 3.86], ["Mo", 3.13, 9.41, 0.09], ["Mo", 4.67, 10.95, -3.86], ["Mo", 4.68, 7.83, 3.86], ["Mo", -6.26, 12.47, 0.0], ["Mo", -4.7, 14.05, -3.9], ["Mo", -6.27, 9.36, 7.76], ["Mo", -4.69, 10.94, 3.9], ["Mo", -3.11, 12.5, 0.03], ["Mo", -1.53, 14.05, -3.88], ["Mo", -1.54, 17.17, -3.88], ["Mo", -1.5, 10.92, 3.89], ["Mo", -0.01, 12.52, 0.02], ["Mo", 1.68, 14.05, -3.79], ["Mo", 1.6, 17.15, -3.85], ["Mo", 1.55, 10.91, 3.86], ["Mo", 3.1, 12.5, -0.04], ["Mo", 4.66, 14.04, -3.86], ["Mo", 4.67, 17.16, -3.85], ["Mo", 4.7, 10.84, 3.79], ["Mo", -4.67, 17.17, 3.81], ["Mo", -4.73, 14.1, 3.92], ["Mo", -3.13, 15.61, 0.03], ["Mo", -3.1, 12.51, 7.74], ["Mo", -1.54, 14.01, 3.82], ["Mo", 0.0, 15.57, 0.01], ["Mo", 0.01, 12.48, 7.75], ["Mo", 1.56, 14.0, 3.86], ["Mo", 3.12, 15.57, -0.11], ["Mo", -3.18, 18.71, 0.03], ["Mo", -3.14, 15.55, 7.73], ["Mo", -1.58, 17.16, 3.86], ["Mo", 0.02, 18.74, -0.02]]}, "notes_on_the_results": {"doubts": ["The perfect crystal has few or slow carriers, which so few k-points sample poorly, so with few or weak defects the value may be off severalfold."]}, "run_times": ["relaxations with the learned potential PET-MAD, and not DFT, 4 runs (189 atoms): 53 to 90 s each on 4 vCPUs (AMD EPYC).", "PBEsol relaxation, in VASP, 9 runs (189 atoms): 452 to 3,854 s each on 32 vCPUs (AMD EPYC, Intel Xeon).", "r²SCAN single point with optical matrix elements, in VASP, 6 runs (189 atoms): 786 to 2,079 s each on 32 vCPUs (AMD EPYC, Intel Xeon).", "PBEsol single point with optical matrix elements, in VASP, 6 runs (189 atoms): 514 to 998 s each on 32 vCPUs (AMD EPYC, Intel Xeon).", "LDA single point with optical matrix elements, in VASP, 6 runs (189 atoms): 680 to 1,336 s each on 32 vCPUs (AMD EPYC)."]}